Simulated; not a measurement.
{"formula": "CaSnSiO5", "space_group": "C2/c", "property": "the elastic constants, and the bulk, shear and Young's moduli", "method": {"name": "small strains, starting from the crystal as relaxed in r²SCAN+rVV10", "program": "our DFT code", "run_in": "r²SCAN+rVV10", "as_run": ["Our DFT code strained the relaxed crystal, in r²SCAN+rVV10."], "in_general": "The cell is strained slightly along each independent direction, its atoms are relaxed, and the elastic constants are read from the stresses, in the ground state's own method and magnetic order. The moduli are Hill's means for a dense polycrystal at 0 K. They say how a perfect crystal gives at first, and nothing of when it yields or breaks. Our DFT code, VASP or ABINIT gives the forces and stresses, and our own scripts fit the constants to them. Outside our DFT code they also relax the atoms, and they correct VASP's stress for its cutoff."}, "notes": ["Our DFT code strained the relaxed crystal, in r²SCAN+rVV10."], "caution": "Some of these results are doubtful; see the notes after them.", "values": {"bulk_modulus_in_GPa": null, "shear_modulus_in_GPa": null, "Young's_modulus_in_GPa": null}, "structure": {"cell": {"a": 6.657, "b": 8.893, "c": 7.134, "beta": 113.31}, "sites": [["Ca", "4e", 0, 0.3379, 0.25], ["Sn", "4a", 0, 0, 0], ["Si", "4e", 0, 0.6816, 0.25], ["O", "4e", 0, 0.0886, 0.25], ["O", "8f", 0.1112, 0.2127, 0.6286], ["O", "8f", 0.1745, 0.4327, 0.9147]], "relaxed_in": "r²SCAN+rVV10", "starting_structure": "a measured one from the Crystallography Open Database"}, "notes_on_the_results": {"notes": ["Stiffness: a strain of about 1% moves atoms by up to 0.19 Å, too far for the stresses to be taken as linear in it, so there are no reliable elastic constants. The crystal is very soft along that motion, or unstable. Atoms of the site Ca move furthest, one of them roughly along c, under the strain ε₅ = −1.5%, ε₆ = +1.5% (x along a and y in the plane of a and b).", "A linear fit to the stresses all the same gives, in GPa, C₁₁ = 198, C₁₂ = 77.7, C₁₃ = 64.8, C₂₂ = 327, C₂₃ = 96.2, C₃₃ = 216, C₄₄ = 36.2, C₅₅ = 85.6, C₆₆ = 16.8, C₁₅ = 41.2, C₂₅ = 4.6, C₃₅ = −14.2, C₄₆ = 43.6 (atoms relaxed under strains of about 1%, x along a and y in the plane of a and b). By those the crystal would be mechanically unstable. These numbers may be far off, and don't count as results."]}, "run_times": {"this_calculation": ["Our DFT code, r²SCAN+rVV10 relaxation in a fixed cell for the elastic constants, 8 runs (16 atoms, 100 k-points): from 8 s (5 steps) to 32 s (8 steps) on 16 vCPUs, summing to 2.6 min."]}}